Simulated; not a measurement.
{"formula": "RbKPb2Cl6", "space_group": "Amm2", "property": "spin–orbit splittings at the band edges", "method": {"name": "r²SCAN with spin–orbit coupling", "program": "dft", "known_error": "In our tests on 11 semiconductors with no atom heavier than tellurium, r²SCAN's split-off energies were typically 5% under the measured ones (in Carrier and Wei, arXiv:cond-mat/0403409), while its gaps are usually too narrow, and its spin splittings have had only one test against measurement (Sakano et al., arXiv:1205.3005)."}, "notes": ["The bands, and so the gap, were made self-consistent with spin–orbit coupling, with no atom moved.", "Coordinates of k are in the reciprocal axes of the conventional cell.", "The remaining notes are on the crystal's structure and ground state.", "Without spin–orbit coupling, the gap in r²SCAN+rVV10 of a halide of Tl or Pb is typically about 10% too narrow.", "With spin–orbit coupling a gap in r²SCAN+rVV10 is usually too narrow, so it needn't be nearer the real one than the gap without."], "caution": "Some of these results are doubtful; see the notes after them.", "structure": {"cell": {"a": 5.637, "b": 10.815, "c": 10.854}, "sites": [["Rb", "2a", 0, 0, 0], ["K", "2a", 0, 0, 0.4339], ["Pb", "4e", 0.5, 0.2446, 0.7338], ["Cl", "2b", 0.5, 0, 0.1686], ["Cl", "2b", 0.5, 0, 0.8315], ["Cl", "4d", 0, 0.227, 0.2383], ["Cl", "4e", 0.5, 0.1666, 0.481]], "relaxed_in": "r²SCAN+rVV10", "starting_structure": "a calculated one, made by putting other elements into a structure from the Materials Project or the Crystallography Open Database and relaxing it with the learned potential PET-OMat"}, "values": {"r²SCAN_gap_without_the_coupling_eV": 2.94, "r²SCAN_gap_with_the_coupling_eV": 1.86, "valence_top_at": "near k = (0.49, 0, 0)", "conduction_bottom_at": "near k = (0.46, 0, 0)", "valence_spin_splitting_meV": 6, "valence_spin_splitting_coefficient_α_eV_Å": 0.26, "conduction_spin_splitting_meV": 140, "conduction_spin_splitting_coefficient_α_eV_Å": 1.5}, "ground_state": {"method": "r²SCAN+rVV10", "program": "dft", "energy_above_hull_meV_per_atom": 63, "magnetic_order": "none"}, "notes_on_the_results": {"notes": ["r²SCAN's gap with the coupling, 1.86 eV, is well under HSE06's, 3.29, which can make the spin splittings many times too large.", "Without the coupling, the conduction edge at the zone-boundary point k = (0.5, 0, 0) has three levels within 295 meV. With it, the second pair of levels there lies 1.09 eV higher than the first, and the third 1.75 eV higher. The closest fit to one threefold level has a split-off energy of 1.41 eV. That doesn't count as a value, since the fit misses one of the levels by 243 meV.", "Without the coupling, the valence edge isn't a threefold level that lies clear of the other bands, so it gets no split-off energy.", "Spins at the valence edge: the band's two branches lie 6.1 meV apart. The edge lies 0.012 Å⁻¹ from the zone-boundary point k = (0.5, 0, 0), where time reversal makes them meet, and 1.2 meV higher than the band there. Near that point they part by 2αk, with a linear coefficient α of 0.26 eV Å across [0 0 1] and next to nothing along it. The spins circle round the point at right angles to k, in Rashba's pattern. Their component along any one axis makes up at most 52% of their squared length, with each direction of k weighted by its splitting squared. Rashba's pattern makes up 100% of the spins' squared length, with the same weights.", "Spins at the conduction edge: the band's two branches lie 136 meV apart. The edge lies 0.046 Å⁻¹ from the zone-boundary point k = (0.5, 0, 0), where time reversal makes them meet, and 38 meV lower than the band there. Near that point they part by 2αk, with a linear coefficient α of 1.51 eV Å along [1 0 0], 0.80 along [0 1 0], and next to nothing at right angles to both. The spins mix Rashba's pattern with Dresselhaus's. Their component along any one axis makes up at most 89% of their squared length, with each direction of k weighted by its splitting squared. But the spin–orbit field that splits the branches keeps less to one axis than the spins do, since they follow it more fully along some axes than along others. The field's share, which is the largest α² over the sum of α² along α's three principal axes, is 78%, and counts as the overall share. Rashba's pattern makes up 81% of the spins' squared length, with the same weights."]}, "run_times": {"this_property": ["r²SCAN single point, 2 runs (10 atoms): 5 s (36 k-points) and 22 s (128 k-points) on 4 vCPUs.", "r²SCAN single point with band energies, 2 runs (10 atoms, 36 k-points): 13 s (bands at 19 k-points) and 19 s (bands at 53 k-points) on 4 vCPUs.", "r²SCAN+SOC single point with band energies (10 atoms, 36 k-points, with a search for the band edges over many further k-points): 59 s on 16 vCPUs (Intel Xeon).", "Together these used 20 vCPU-minutes."]}}